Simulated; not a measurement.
{"formula": "Ta2Ru5Ge", "space_group": "Pbam", "property": "electric field gradients and quadrupole couplings", "method": {"name": "r²SCAN", "program": "dft", "known_error": "In our tests on 74 crystals, 83 quadrupole couplings of various elements lay typically 10% from the measured ones, and within 25% four times in five, though small ones can be far off."}, "notes": ["The gradients are for atoms at rest. Vzz is the tensor's principal value of largest size. A coupling is the size of eQVzz/h, for the isotope's tabulated quadrupole moment Q (Stone, IAEA, INDC(NDS)-0833, 2021). A site's number counts its element's sites in the structure's order.", "Spin–orbit coupling is left out, which can move the gradients at and beside Ta. In our tests it moved some heavy elements' by next to nothing, and Bi's in Bi₂Se₃ by over half."], "caution": "Some of these results are doubtful; see the notes after them.", "structure": {"cell": {"a": 5.392, "b": 10.498, "c": 4.103}, "sites": [["Ta", "4g", 0.1658, 0.14, 0], ["Ru", "2b", 0, 0, 0.5], ["Ru", "4g", 0.1805, 0.3911, 0], ["Ru", "4h", 0.0922, 0.7443, 0.5], ["Ge", "2d", 0, 0.5, 0.5]], "relaxed_in": "r²SCAN", "starting_structure": "a calculated one from the Alexandria database"}, "values": {"sites": {"Ta": {"Vzz_1e21_V_per_m2": -7.45, "asymmetry": 0.17, "isotope": "181Ta", "quadrupole_coupling_size_MHz": 571, "highest_NQR_line_MHz": 122}, "Ru1": {"Vzz_1e21_V_per_m2": 10.1, "asymmetry": 0.24, "isotope": "101Ru", "quadrupole_coupling_size_MHz": 112, "highest_NQR_line_MHz": 33.3}, "Ru2": {"Vzz_1e21_V_per_m2": 2.15, "asymmetry": 0.95, "isotope": "101Ru", "quadrupole_coupling_size_MHz": 23.9, "highest_NQR_line_MHz": 6.36}, "Ru3": {"Vzz_1e21_V_per_m2": 6.32, "asymmetry": 0.13, "isotope": "101Ru", "quadrupole_coupling_size_MHz": 70.3, "highest_NQR_line_MHz": 21.0}, "Ge": {"Vzz_1e21_V_per_m2": 6.22, "asymmetry": 0.49, "Vzz_axis": "at 80° to its shortest bond (to Ru)", "isotope": "73Ge", "quadrupole_coupling_size_MHz": 29.5, "highest_NQR_line_MHz": 4.81}}}, "ground_state": {"method": "r²SCAN", "program": "dft", "energy_above_hull_meV_per_atom": 0, "magnetic_order": "none"}, "notes_on_the_results": {"notes": ["By Löwdin's projections, Ge's p orbital along the axis of Vzz holds 0.96 electrons, and the two across it 1.01 each on average. These counts move charge from anions to cations, so they compare only between sites with like neighbours, and to about 0.03 electron. In our tests an imbalance of under 0.2 electron followed the gradient poorly.", "At Ta, Ru1, Ru2 and Ru3, a coarser mesh of k-points may change the gradient by up to a quarter, or by 0.04 × 10²¹ V/m² where it is small.", "Where the asymmetry is near 1, Vzz's sign and axis say little."]}, "run_times": {"this_property": ["r²SCAN single point with electric field gradients, 2 runs (16 atoms): 17 s (378 k-points) and 41 s (840 k-points) on 16 vCPUs (Intel Xeon).", "r²SCAN single point (16 atoms, 378 k-points): 17 s on 16 vCPUs (AMD EPYC).", "Together these used 20 vCPU-minutes."]}}